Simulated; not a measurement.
{"formula": "Hf2ZnIn", "space_group": "I4/mmm", "property": "Bader charges", "method": {"name": "r²SCAN, with Bader's analysis of the density", "program": "our DFT code", "known_error": "In our tests on over 100 crystals, our DFT code's and VASP's mean charges of an element differed by 0.01 e in the median, and by about 0.3 e at most, in perchlorates, where our DFT code's match a calculation with all the electrons."}, "notes": ["A Bader charge is not an oxidation state: in a salt it's usually smaller, and in an alloy it also counts how the atoms share the space.", "Our own script averages the atoms' charges, and gives any maximum of the density on a bond between two like atoms of a non-metal or metalloid to those atoms.", "Electrons between the atoms, as in an electride, count as an atom's unless the density has a maximum there.", "The values leave out spin–orbit coupling."], "values": {"mean_charges_e": {"Hf": 0.86, "Zn": -0.76, "In": -0.96}, "mean_basin_volumes_Å3": {"Hf": 17.7, "Zn": 19.0, "In": 24.0}}, "structure": {"cell": {"a": 4.321, "c": 8.393}, "sites": [["Hf", "4d", 0, 0.5, 0.25], ["Zn", "2a", 0, 0, 0], ["In", "2b", 0, 0, 0.5]], "relaxed_in": "r²SCAN", "starting_structure": "a calculated one from the Alexandria database"}, "ground_state": {"method": "r²SCAN", "program": "our DFT code", "energy_above_hull_meV_per_atom": 62, "magnetic_order": "none"}, "run_times": {"this_property": ["Our DFT code, r²SCAN single point with Bader charges (4 atoms, 3,200 k-points): 32 s on 4 vCPUs (Intel Xeon)."]}}